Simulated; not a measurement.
{"series": "Core levels of the products of the adsorption of C4F6 on the hydroxylated (100) faces of Si and Ge", "what_changes": "the share of Ge", "about": "These values are gathered from the members' own records, and the series may have further members that aren't given here. A pair of members is compared in the methods that have both. The methods disagree on it if two put it in opposite orders, each by more than any stated margin, and it's otherwise too close to tell if one is within that margin. Signs are counted likewise. A percentage is null where the mean size is within the margin. Agreement between methods doesn't show that they're right.", "quantities": [{"quantity": "F 1s binding energy from the clean face's vacuum level, in eV", "methods_and_checks": ["Plane-wave PAW DFT in VASP 6.6.1, as the difference of total energies with and without a core hole, corrected on a surface for the hole's periodic images. Each functional takes the same structure, which r²SCAN+rVV10 in our DFT code relaxed, mostly from a learned potential's proposal. Each element's binding energies are tied to one measured line, so the functionals' agreement on their size shows little, and it's their changes between members that test them. The runs have a frozen core, and on our test molecules r²SCAN's 2p shifts of Al, Si, P and S were on average 6 to 7% larger than all-electron PySCF's, by up to 0.6 eV, and some metals' were off by as large a share or more. A small shift whose initial- and final-state parts nearly cancel can be off by a larger one. A member with unlike atoms of an element gives the sort that its note names. Unless the quantity names an element, that atom can be of another element from one member to the next, as the one that binds comes first. Outside metals each face has its own zero, its vacuum level, so a change of binding energy between faces includes that of their potentials, and spectra wouldn't show it as it stands. Members can differ in their site and coverage, and their own records have the known errors."], "members": [{"member": "Si(100)-(2×1), with one OH and one H on each dimer, and every OH on the same side of the row", "note": "1s of F, bonded to Si of the surface; its sort is unchecked against measurements", "r²SCAN": 690.18, "HSE06": 690.11, "PBEsol": 690.08}, {"member": "Si₀.₅Ge₀.₅(100), with OH on each dimer's Si and H on its Ge, on alternate sides of the row", "note": "1s of F in C4F6, bonded to C; the mean of 3 at 691.26 and 3 at 693.02 in r²SCAN; its own record has a doubt; its sort is unchecked against measurements. At least one line's energy was slow to settle, probably as electrons drifted into a level that the hole pulls down, so every functional's value may include some or all of that transfer.", "r²SCAN": 692.14, "HSE06": 692.15, "PBEsol": 692.1}], "agreement": {"margin": 0.1, "all methods": {"on_each_member's_sign": {"agree": 2, "disagree": 0}, "on_each_pair's_order": {"agree": 1, "disagree": 0}}, "HSE06 against r²SCAN": {"on_each_member's_sign": {"agree": 2, "disagree": 0}, "on_each_pair's_order": {"agree": 1, "disagree": 0}, "mean_difference": -0.03, "mean_absolute_difference_as_percent_of_the_mean_size": 0.0, "mean_absolute_difference_in_changes_between_members_as_percent_of_their_mean_size": 4.1}, "PBEsol against r²SCAN": {"on_each_member's_sign": {"agree": 2, "disagree": 0}, "on_each_pair's_order": {"agree": 1, "disagree": 0}, "mean_difference": -0.07, "mean_absolute_difference_as_percent_of_the_mean_size": 0.0, "mean_absolute_difference_in_changes_between_members_as_percent_of_their_mean_size": 3.1}}}, {"quantity": "shift from free C4F6's F bonded to C, in eV", "methods_and_checks": ["Plane-wave PAW DFT in VASP 6.6.1, as the difference of total energies with and without a core hole, corrected on a surface for the hole's periodic images. Each functional takes the same structure, which r²SCAN+rVV10 in our DFT code relaxed, mostly from a learned potential's proposal. Each element's binding energies are tied to one measured line, so the functionals' agreement on their size shows little, and it's their changes between members that test them. The runs have a frozen core, and on our test molecules r²SCAN's 2p shifts of Al, Si, P and S were on average 6 to 7% larger than all-electron PySCF's, by up to 0.6 eV, and some metals' were off by as large a share or more. A small shift whose initial- and final-state parts nearly cancel can be off by a larger one. A member with unlike atoms of an element gives the sort that its note names. Unless the quantity names an element, that atom can be of another element from one member to the next, as the one that binds comes first. Outside metals each face has its own zero, its vacuum level, so a change of binding energy between faces includes that of their potentials, and spectra wouldn't show it as it stands. Members can differ in their site and coverage, and their own records have the known errors."], "members": [{"member": "Si(100)-(2×1), with one OH and one H on each dimer, and every OH on the same side of the row", "note": "1s of F, bonded to Si of the surface; counted from free C4F6's F bonded to C (the mean of 4 such atoms, at 694.78 eV in r²SCAN); its sort is unchecked against measurements", "r²SCAN": -4.6, "HSE06": -4.72, "PBEsol": -4.68}, {"member": "Si₀.₅Ge₀.₅(100), with OH on each dimer's Si and H on its Ge, on alternate sides of the row", "note": "1s of F in C4F6, bonded to C; the mean of 3 at -3.16 and 3 at -1.40 in r²SCAN; counted from free C4F6's F bonded to C (the mean of 6 such atoms, at 694.42 eV in r²SCAN, which lie from 693.71 to 694.79); its own record has a doubt; its sort is unchecked against measurements. At least one line's energy was slow to settle, probably as electrons drifted into a level that the hole pulls down, so every functional's value may include some or all of that transfer.", "r²SCAN": -2.28, "HSE06": -2.32, "PBEsol": -2.31}], "agreement": {"margin": 0.1, "all methods": {"on_each_member's_sign": {"agree": 2, "disagree": 0}, "on_each_pair's_order": {"agree": 1, "disagree": 0}}, "HSE06 against r²SCAN": {"on_each_member's_sign": {"agree": 2, "disagree": 0}, "on_each_pair's_order": {"agree": 1, "disagree": 0}, "mean_difference": -0.08, "mean_absolute_difference_as_percent_of_the_mean_size": 2.3, "mean_absolute_difference_in_changes_between_members_as_percent_of_their_mean_size": 3.4}, "PBEsol against r²SCAN": {"on_each_member's_sign": {"agree": 2, "disagree": 0}, "on_each_pair's_order": {"agree": 1, "disagree": 0}, "mean_difference": -0.055, "mean_absolute_difference_as_percent_of_the_mean_size": 1.6, "mean_absolute_difference_in_changes_between_members_as_percent_of_their_mean_size": 2.2}}}, {"quantity": "C 1s binding energy from the clean face's vacuum level, in eV", "methods_and_checks": ["Plane-wave PAW DFT in VASP 6.6.1, as the difference of total energies with and without a core hole, corrected on a surface for the hole's periodic images. Each functional takes the same structure, which r²SCAN+rVV10 in our DFT code relaxed, mostly from a learned potential's proposal. Each element's binding energies are tied to one measured line, so the functionals' agreement on their size shows little, and it's their changes between members that test them. The runs have a frozen core, and on our test molecules r²SCAN's 2p shifts of Al, Si, P and S were on average 6 to 7% larger than all-electron PySCF's, by up to 0.6 eV, and some metals' were off by as large a share or more. A small shift whose initial- and final-state parts nearly cancel can be off by a larger one. A member with unlike atoms of an element gives the sort that its note names. Unless the quantity names an element, that atom can be of another element from one member to the next, as the one that binds comes first. Outside metals each face has its own zero, its vacuum level, so a change of binding energy between faces includes that of their potentials, and spectra wouldn't show it as it stands. Members can differ in their site and coverage, and their own records have the known errors."], "members": [{"member": "Si(100)-(2×1), with one OH and one H on each dimer, and every OH on the same side of the row", "note": "1s of C in C4F5, bonded to 2 C, and to Si of the surface; its sort is unchecked against measurements", "r²SCAN": 289.39, "HSE06": 289.49, "PBEsol": 289.42}, {"member": "Si₀.₅Ge₀.₅(100), with OH on each dimer's Si and H on its Ge, on alternate sides of the row", "note": "1s of C in C4F6, bonded to 2 F and C, and to Si of the surface; its sort is unchecked against measurements", "r²SCAN": 293.1, "HSE06": 293.33, "PBEsol": 293.03}]}, {"quantity": "shift from free C4F6's C bonded to 2 C and F, in eV", "methods_and_checks": ["Plane-wave PAW DFT in VASP 6.6.1, as the difference of total energies with and without a core hole, corrected on a surface for the hole's periodic images. Each functional takes the same structure, which r²SCAN+rVV10 in our DFT code relaxed, mostly from a learned potential's proposal. Each element's binding energies are tied to one measured line, so the functionals' agreement on their size shows little, and it's their changes between members that test them. The runs have a frozen core, and on our test molecules r²SCAN's 2p shifts of Al, Si, P and S were on average 6 to 7% larger than all-electron PySCF's, by up to 0.6 eV, and some metals' were off by as large a share or more. A small shift whose initial- and final-state parts nearly cancel can be off by a larger one. A member with unlike atoms of an element gives the sort that its note names. Unless the quantity names an element, that atom can be of another element from one member to the next, as the one that binds comes first. Outside metals each face has its own zero, its vacuum level, so a change of binding energy between faces includes that of their potentials, and spectra wouldn't show it as it stands. Members can differ in their site and coverage, and their own records have the known errors."], "members": [{"member": "Si(100)-(2×1), with one OH and one H on each dimer, and every OH on the same side of the row", "note": "1s of C in C4F5, bonded to 2 C, and to Si of the surface; counted from free C4F6's C bonded to 2 C and F; its sort is unchecked against measurements", "r²SCAN": -4.78, "HSE06": -4.83, "PBEsol": -4.67}, {"member": "Si₀.₅Ge₀.₅(100), with OH on each dimer's Si and H on its Ge, on alternate sides of the row", "note": "1s of C in C4F6, bonded to F and 2 C, and to Ge of the surface; counted from free C4F6's C bonded to 2 C and F; its sort is unchecked against measurements", "r²SCAN": -2.55, "HSE06": -2.54, "PBEsol": -2.49}], "agreement": {"margin": 0.1, "all methods": {"on_each_member's_sign": {"agree": 2, "disagree": 0}, "on_each_pair's_order": {"agree": 1, "disagree": 0}}, "HSE06 against r²SCAN": {"on_each_member's_sign": {"agree": 2, "disagree": 0}, "on_each_pair's_order": {"agree": 1, "disagree": 0}, "mean_difference": -0.02, "mean_absolute_difference_as_percent_of_the_mean_size": 0.8, "mean_absolute_difference_in_changes_between_members_as_percent_of_their_mean_size": 2.7}, "PBEsol against r²SCAN": {"on_each_member's_sign": {"agree": 2, "disagree": 0}, "on_each_pair's_order": {"agree": 1, "disagree": 0}, "mean_difference": 0.085, "mean_absolute_difference_as_percent_of_the_mean_size": 2.3, "mean_absolute_difference_in_changes_between_members_as_percent_of_their_mean_size": 2.2}}}, {"quantity": "shift from free C4F6's C bonded to 2 F and C, in eV", "methods_and_checks": ["Plane-wave PAW DFT in VASP 6.6.1, as the difference of total energies with and without a core hole, corrected on a surface for the hole's periodic images. Each functional takes the same structure, which r²SCAN+rVV10 in our DFT code relaxed, mostly from a learned potential's proposal. Each element's binding energies are tied to one measured line, so the functionals' agreement on their size shows little, and it's their changes between members that test them. The runs have a frozen core, and on our test molecules r²SCAN's 2p shifts of Al, Si, P and S were on average 6 to 7% larger than all-electron PySCF's, by up to 0.6 eV, and some metals' were off by as large a share or more. A small shift whose initial- and final-state parts nearly cancel can be off by a larger one. A member with unlike atoms of an element gives the sort that its note names. Unless the quantity names an element, that atom can be of another element from one member to the next, as the one that binds comes first. Outside metals each face has its own zero, its vacuum level, so a change of binding energy between faces includes that of their potentials, and spectra wouldn't show it as it stands. Members can differ in their site and coverage, and their own records have the known errors."], "members": [{"member": "Si(100)-(2×1), with one OH and one H on each dimer, and every OH on the same side of the row", "note": "1s of C in C4F5, bonded to 2 F and C; the mean of 1 at -2.28 and 1 at -2.46 in r²SCAN; counted from free C4F6's C bonded to 2 F and C; its own record has a doubt; its sort is unchecked against measurements. At least one line's energy was slow to settle, probably as electrons drifted into a level that the hole pulls down, so every functional's value may include some or all of that transfer.", "r²SCAN": -2.37, "HSE06": -2.37, "PBEsol": -2.36}, {"member": "Si₀.₅Ge₀.₅(100), with OH on each dimer's Si and H on its Ge, on alternate sides of the row", "note": "1s of C in C4F6, bonded to 2 F and C, and to Si of the surface; counted from free C4F6's C bonded to 2 F and C; its sort is unchecked against measurements", "r²SCAN": -2.99, "HSE06": -2.94, "PBEsol": -2.93}], "agreement": {"margin": 0.1, "all methods": {"on_each_member's_sign": {"agree": 2, "disagree": 0}, "on_each_pair's_order": {"agree": 1, "disagree": 0}}, "HSE06 against r²SCAN": {"on_each_member's_sign": {"agree": 2, "disagree": 0}, "on_each_pair's_order": {"agree": 1, "disagree": 0}, "mean_difference": 0.025, "mean_absolute_difference_as_percent_of_the_mean_size": 0.9, "mean_absolute_difference_in_changes_between_members_as_percent_of_their_mean_size": 8.1}, "PBEsol against r²SCAN": {"on_each_member's_sign": {"agree": 2, "disagree": 0}, "on_each_pair's_order": {"agree": 1, "disagree": 0}, "mean_difference": 0.035, "mean_absolute_difference_as_percent_of_the_mean_size": 1.3, "mean_absolute_difference_in_changes_between_members_as_percent_of_their_mean_size": 8.1}}}, {"quantity": "shift from the substrate's own line, of a surface atom that the species has changed, in eV", "methods_and_checks": ["Plane-wave PAW DFT in VASP 6.6.1, as the difference of total energies with and without a core hole, corrected on a surface for the hole's periodic images. Each functional takes the same structure, which r²SCAN+rVV10 in our DFT code relaxed, mostly from a learned potential's proposal. Each element's binding energies are tied to one measured line, so the functionals' agreement on their size shows little, and it's their changes between members that test them. The runs have a frozen core, and on our test molecules r²SCAN's 2p shifts of Al, Si, P and S were on average 6 to 7% larger than all-electron PySCF's, by up to 0.6 eV, and some metals' were off by as large a share or more. A small shift whose initial- and final-state parts nearly cancel can be off by a larger one. A member with unlike atoms of an element gives the sort that its note names. Unless the quantity names an element, that atom can be of another element from one member to the next, as the one that binds comes first. Outside metals each face has its own zero, its vacuum level, so a change of binding energy between faces includes that of their potentials, and spectra wouldn't show it as it stands. Members can differ in their site and coverage, and their own records have the known errors."], "members": [{"member": "Si(100)-(2×1), with one OH and one H on each dimer, and every OH on the same side of the row", "note": "2p3/2 of surface Si bonded to O and 2 Si, and to F of the species; its sort is unchecked against measurements", "r²SCAN": 1.99, "HSE06": 1.97, "PBEsol": 1.76}, {"member": "Si₀.₅Ge₀.₅(100), with OH on each dimer's Si and H on its Ge, on alternate sides of the row", "note": "2p3/2 of surface Si bonded to O, Si and Ge, and to C of the species; its sort is unchecked against measurements", "r²SCAN": 1.29, "HSE06": 1.31, "PBEsol": 1.14}], "agreement": {"margin": 0.1, "all methods": {"on_each_member's_sign": {"agree": 2, "disagree": 0}, "on_each_pair's_order": {"agree": 1, "disagree": 0}}, "HSE06 against r²SCAN": {"on_each_member's_sign": {"agree": 2, "disagree": 0}, "on_each_pair's_order": {"agree": 1, "disagree": 0}, "mean_difference": 0.0, "mean_absolute_difference_as_percent_of_the_mean_size": 1.2, "mean_absolute_difference_in_changes_between_members_as_percent_of_their_mean_size": 5.7}, "PBEsol against r²SCAN": {"on_each_member's_sign": {"agree": 2, "disagree": 0}, "on_each_pair's_order": {"agree": 1, "disagree": 0}, "mean_difference": -0.19, "mean_absolute_difference_as_percent_of_the_mean_size": 11.6, "mean_absolute_difference_in_changes_between_members_as_percent_of_their_mean_size": 11.4}}}]}